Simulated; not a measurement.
{"formula": "HfZrO4", "space_group": "P-1", "property": "a dopant's or impurity's charge states, levels and formation energy", "of": {"defect": "interstitial K"}, "series": ["Guests between the atoms in HfZrO4 (P-1)", "K between the atoms in different crystals"], "results": {"r²SCAN": {"method": {"name": "r²SCAN supercell at one k-point, searched from several starting structures in PBEsol, with more supplied afterwards, corrected for its size, and set against HSE06's band edges, with the energies of the states that are stable or nearly so from a larger supercell of 144 atoms", "program": "VASP 6.6.1 for the supercells and the alignment of the band edges, and our DFT code for the host's permittivities, gap in HSE06 and competing phases, with our own scripts for the search, the relaxations and the size correction", "known_error": "As it's run here, against 10 measured levels of interstitials (all in Si or Ge), this method was 0.08 eV off on average, or 7% of the gap (18% at worst), where guessing mid-gap is 27% off. Any that it didn't find in the gap (2) count as at its edge. That passed our mark. The tests of the method as it's run here weren't blind: the calculation, and our rules for which values count, were refined after results on those cases had been seen, though nothing was fitted to them. Formation energies were checked only for 8 interstitial 3d metals in Si, and were 0.43 eV (16%) from measured ones on average, and mostly too low.", "formation_energies": "They are VASP's, all raised by 0.05 eV, which is our DFT code's difference from it on single points at a charge of +1, each with its own elements. That is because VASP's PAW files here are lighter."}, "values": {"host_band_gap_in_HSE06_eV": 5.38, "stable_charges": [1, 0], "further_charges_may_be_stable": true, "transition_levels": [{"charges": "+1/0", "above_valence_band_eV": 4.68, "below_conduction_band_eV": 0.69}], "formation_energy_with_fermi_level_at_valence_band_top_eV": {"+1": 1.35, "0": 6.03}, "formation_energy_with_fermi_level_in_mid_gap_eV": 4.04, "growth_for_these_energies": {"favours_the_defect": "most", "chemical_potentials_from_elements_at_0_K_eV": {"K": -0.03}, "in_equilibrium_with": ["solid ZrO (structure by analogy)", "solid K₄Hf₅O₁₂ from the Materials Project", "solid ZrO₂ from the Materials Project", "solid HfO₂ from the Materials Project"]}, "unpaired_electrons": {"+1": 0, "0": 1}, "capture_of_a_carrier": {"charge_before": 0, "captures": "hole", "zero_phonon_line_eV": 4.68, "relaxation_energy_eV": 0.61, "mean_phonon_energy_meV": null, "huang_rhys_factor": null, "classical_barrier_to_nonradiative_capture_eV": null, "emission_peak_if_radiative_eV": 4.07, "emission_width_at_300_K_eV": 0.51}}, "bader_charges": {"method": "Bader's partition of r²SCAN's density in our DFT code, on VASP's structures and spins, in units of e. They are usually much smaller than formal charges.", "by_the_cell's_charge": {"+1": {"guest": 0.69, "nearest_neighbours": [{"element": "Hf", "count": 1, "mean_charge": 2.69, "in_the_perfect_crystal": 2.73}, {"element": "O", "count": 7, "mean_charge": -1.36, "in_the_perfect_crystal": -1.35}]}, "0": {"guest": 0.63, "nearest_neighbours": [{"element": "Zr", "count": 2, "mean_charge": 2.47, "in_the_perfect_crystal": 2.69}, {"element": "O", "count": 7, "mean_charge": -1.36, "in_the_perfect_crystal": -1.35}]}, "−2": {"guest": 0.74, "nearest_neighbours": [{"element": "Zr", "count": 1, "mean_charge": 1.77, "in_the_perfect_crystal": 2.69}, {"element": "O", "count": 7, "mean_charge": -1.35, "in_the_perfect_crystal": -1.36}]}, "−3": {"guest": 0.73, "nearest_neighbours": [{"element": "Zr", "count": 1, "mean_charge": 1.59, "in_the_perfect_crystal": 2.69}, {"element": "O", "count": 7, "mean_charge": -1.36, "in_the_perfect_crystal": -1.36}]}}}, "second_code": {"method": "Our DFT code repeated the stable states in r²SCAN as single points on VASP's structures and spins, with its own PAW files and its own energies of the elements. It then searched each for a lower electronic state, with the spin free and the atoms held. The structures, the band edges, any change in a larger supercell and any hydrogen-like estimate are taken from the first calculation, so those aren't checked.", "levels_above_valence_band": {"(+1/0)": {"VASP_eV": 4.68, "dft_eV": 4.68, "difference_as_percent_of_the_gap": -0.1}}, "formation_energy_from_the_elements_in_mid_gap": {"VASP_eV": 3.96, "dft_eV": 4.01, "difference_as_percent": 1.3}, "search_by_charge": {"+1": "It found no state more than 0.05 eV lower.", "0": "It found no state more than 0.05 eV lower.", "−2": "It found no state more than 0.05 eV lower.", "−3": "It found no state more than 0.05 eV lower."}}, "g0w0": {"method": "Our DFT code ran G₀W₀ from r²SCAN, without spin–orbit coupling, on the host's own cell, with a k-mesh of 3×3×3, and on the defect's closed shells, with the supercell's 72 sites and one k-point. A closed shell's quasiparticle gives the level with the atoms held, and our own code corrects that for the cell's size, taking its charge as a point. VASP's energy of the relaxation that follows is added where an electron leaves, and subtracted where one arrives. A level that takes several electrons at once is the mean of its steps. These levels weren't converged in the cell's size or checked against measurements, and a d or f level can depend strongly on the functional from which G₀W₀ starts.", "host's_gap_eV": 5.74, "levels": {"(+1/0)": {"r²SCAN's_level_as_percent_of_HSE06's_gap": 87, "G₀W₀'s_level_above_its_valence_band_eV": 5.06, "as_percent_of_its_gap": 88, "steps": [{"from_charge": 1, "to_charge": 0, "G₀W₀'s_level_with_the_atoms_held_eV": 5.58, "r²SCAN's_relaxation_energy_eV": 0.5, "change_in_a_larger_supercell_eV": -0.02}]}}}}, "HSE06": {"method": {"name": "HSE06 supercell at one k-point, with the atoms relaxed from where r²SCAN left them after a search in PBEsol, and from the structures that were supplied afterwards, and corrected for its size, with r²SCAN's changes of energy in a larger supercell of 144 atoms", "program": "Our DFT code, after the semilocal runs in VASP 6.6.1, with our own scripts for the search, the relaxations and the size correction", "known_error": "As it's run here, against 9 measured levels of interstitials (all in Si or Ge), this method was 0.13 eV off on average, or 12% of the gap (28% at worst), where guessing mid-gap is 26% off. Any that it didn't find in the gap (2) count as at its edge. That missed our pass mark, since it lacked over a fifth of the levels. It gave no value for 1 more. The tests of the method as it's run here weren't blind: the calculation, and our rules for which values count, were refined after results on those cases had been seen, though nothing was fitted to them."}, "values": {"host_band_gap_eV": 5.45, "stable_charges": [1, 0], "further_charges_may_be_stable": true, "transition_levels": [{"charges": "+1/0", "above_valence_band_eV": 4.83, "below_conduction_band_eV": 0.62}], "capture_of_a_carrier": {"charge_before": 0, "captures": "hole", "zero_phonon_line_eV": 4.83, "relaxation_energy_eV": 0.76, "mean_phonon_energy_meV": null, "huang_rhys_factor": null, "classical_barrier_to_nonradiative_capture_eV": null, "emission_peak_if_radiative_eV": 4.07, "emission_width_at_300_K_eV": 0.58}}}, "DD-RSH-CAM": {"method": {"name": "DD-RSH-CAM supercell at one k-point, with the atoms relaxed from where r²SCAN left them after a search in PBEsol, and from the structures that were supplied afterwards, and corrected for its size, with r²SCAN's changes of energy in a larger supercell of 144 atoms", "program": "Our DFT code, after the semilocal runs in VASP 6.6.1, with our own scripts for the search, the relaxations and the size correction", "known_error": "As it's run here, against 9 measured levels of interstitials (all in Si or Ge), this method was 0.23 eV off on average, or 20% of the gap (54% at worst), and mostly too high, where guessing mid-gap is 26% off. Any that it didn't find in the gap (2) count as at its edge. That missed our pass mark, since it lacked over a fifth of the levels. It gave no value for 1 more. The tests of the method as it's run here weren't blind: the calculation, and our rules for which values count, were refined after results on those cases had been seen, though nothing was fitted to them."}, "values": {"host_band_gap_eV": 6.53, "stable_charges": [1, 0], "further_charges_may_be_stable": true, "transition_levels": [{"charges": "+1/0", "above_valence_band_eV": 5.54, "below_conduction_band_eV": 0.99}], "capture_of_a_carrier": {"charge_before": 0, "captures": "hole", "zero_phonon_line_eV": 5.54, "relaxation_energy_eV": 0.82, "mean_phonon_energy_meV": null, "huang_rhys_factor": null, "classical_barrier_to_nonradiative_capture_eV": null, "emission_peak_if_radiative_eV": 4.72, "emission_width_at_300_K_eV": 0.61}}}}, "agreement": "The functionals r²SCAN, HSE06 and DD-RSH-CAM agree that this defect can turn positive (a donor level), and that it is stable at a charge of +1 and 0. A level counts here however deep it is, and needn't dope the crystal. Further charges may be stable in each. The one level that can be compared is (+1/0): r²SCAN, HSE06 and DD-RSH-CAM put it 87%, 89% and 85% of the way up their gaps, and differ by 4% of the gap. These results aren't independent: they share the structures that were supplied, the hybrids otherwise start from r²SCAN's structures and spins, or from each other's, and try no other charge, and r²SCAN takes HSE06's band edges.", "formation_energy_from_the_elements_in_mid_gap": {"about": "The guest comes from its element at 0 K, and any atom that it replaces returns to its own, so no compound limits their chemical potentials. The Fermi level is in the middle of HSE06's gap, and each method has its own lowest charge there. The elements have r²SCAN's structures and magnetic orders in each method, but for weak moments and moves worth under 0.05 eV, and any change that r²SCAN found in a larger supercell is added in each. Unless it's noted otherwise, the r²SCAN and rev-vdW-DF2 values are VASP's, shifted by our DFT code's difference from it on single points in r²SCAN. The HSE06 value comes from the same code and supercells as its levels, with no dispersion forces. The rev-vdW-DF2 value comes from single points in VASP on r²SCAN's structures and spins, at each charge within 0.5 eV of the lowest in r²SCAN. HSE06's and rev-vdW-DF2's formation energies haven't been checked against measurements.", "r²SCAN": {"program": "VASP, shifted towards our DFT code", "charge": 1, "energy_eV": 4.01}, "HSE06": {"program": "our DFT code", "charge": 1, "energy_eV": 4.32, "by_charge_with_fermi_level_at_valence_band_top_eV": {"+1": 1.59, "0": 6.43}}, "rev-vdW-DF2": {"program": "VASP, shifted towards our DFT code", "charge": 1, "energy_eV": 3.89}, "agreement": {"on_the_sign": "they agree", "spread_eV": 0.43, "spread_as_percent_of_the_mean_size": 11}}, "explaining_quantities": {"about": "These are for the first supercell, and the charges that came out stable, except those whose energy is only an estimate. Each functional relaxes from the last one's structure, and stops once it's predicted to gain under 8 meV more (16 in r²SCAN, after its first step), so distances may be a few hundredths of an Å off its own minimum, or still the last one's. One k-point can split bonds that should be equal, by as much as 6% for a soft centre in a narrow gap, and so a splitting of that size doesn't show a real distortion. A guest's move off its site may be false too. Orbitals are Kohn–Sham ones at the supercell's one k-point, which misses the band edges, and count from that functional's own valence-band top with no correction for the cell's charge, so they aren't transition levels. The nearest atoms needn't all be bonded.", "host_band_edges_on_r²SCAN's_structure_with_the_mean_potentials_aligned": {"r²SCAN": {"valence_band_top_eV": 0.0, "conduction_band_bottom_eV": 4.29}, "HSE06": {"valence_band_top_eV": -0.7, "conduction_band_bottom_eV": 4.68}}, "host_static_permittivity_in_r²SCAN_principal_values": [15.5, 19.6, 21.4], "r²SCAN": {"moments_and_shares": "within VASP's atomic spheres", "by_charge": {"+1": {"no_atom_moved_in_this_functional": true, "nearest_atoms_Å": {"O": [2.22, 2.25, 2.29, 2.38, 2.4, 2.67, 2.68], "Hf": [2.51, 2.73]}, "largest_move_of_a_host_atom_Å": 0.42, "the_cell's_moment_μB": 0, "highest_filled_orbital": {"eV": -0.08, "percent_on_the_guest": 1}, "lowest_empty_orbital": {"eV": 4.28, "percent_on_the_guest": 11}}, "0": {"nearest_atoms_Å": {"O": [2.26, 2.26, 2.36, 2.37, 2.4, 2.73, 2.74], "Zr": [2.53, 2.65]}, "largest_move_of_a_host_atom_Å": 0.48, "the_cell's_moment_μB": 1, "moment_on_the_guest_μB": 0.13, "highest_filled_orbital": {"eV": 3.91, "percent_on_the_guest": 14}, "lowest_empty_orbital": {"eV": 4.39, "percent_on_the_guest": 3}}, "-2": {"is_settled": false, "no_atom_moved_in_this_functional": true, "nearest_atoms_Å": {"O": [2.3, 2.34, 2.35, 2.44, 2.44, 2.52, 2.53], "Zr": [2.56]}, "largest_move_of_a_host_atom_Å": 2.1, "the_cell's_moment_μB": 1, "moment_on_the_guest_μB": 0.01, "highest_filled_orbital": {"eV": 3.41, "percent_on_the_guest": 0}, "lowest_empty_orbital": {"eV": 4.17, "percent_on_the_guest": 2}}, "-3": {"is_settled": false, "no_atom_moved_in_this_functional": true, "nearest_atoms_Å": {"O": [2.3, 2.33, 2.37, 2.43, 2.45, 2.51, 2.52], "Zr": [2.58]}, "largest_move_of_a_host_atom_Å": 2.14, "the_cell's_moment_μB": 0, "highest_filled_orbital": {"eV": 3.65, "percent_on_the_guest": 2}, "lowest_empty_orbital": {"eV": 4.48, "percent_on_the_guest": 0}}}}, "HSE06": {"moments_and_shares": "Hirshfeld's and Voronoi's, in our DFT code", "by_charge": {"+1": {"nearest_atoms_Å": {"O": [2.23, 2.24, 2.3, 2.37, 2.4, 2.67, 2.67], "Hf": [2.53, 2.74]}, "largest_move_of_a_host_atom_Å": 0.42, "the_cell's_moment_μB": 0, "highest_filled_orbital": {"eV": -0.08, "percent_on_the_guest": 1}, "lowest_empty_orbital": {"eV": 5.48, "percent_on_the_guest": 7}}, "0": {"nearest_atoms_Å": {"O": [2.25, 2.25, 2.35, 2.37, 2.41, 2.71, 2.72], "Zr": [2.54, 2.65]}, "largest_move_of_a_host_atom_Å": 0.47, "the_cell's_moment_μB": 1, "moment_on_the_guest_μB": 0.07, "highest_filled_orbital": {"eV": 4.38, "percent_on_the_guest": 7}, "lowest_empty_orbital": {"eV": 5.57, "percent_on_the_guest": 3}}, "-2": {"is_settled": false, "nearest_atoms_Å": {"O": [2.29, 2.34, 2.36, 2.44, 2.44, 2.51, 2.54], "Zr": [2.56]}, "largest_move_of_a_host_atom_Å": 2.1, "the_cell's_moment_μB": 1, "moment_on_the_guest_μB": 0.01, "highest_filled_orbital": {"eV": 3.92, "percent_on_the_guest": 0}, "lowest_empty_orbital": {"eV": 5.33, "percent_on_the_guest": 2}}, "-3": {"is_settled": false, "nearest_atoms_Å": {"O": [2.3, 2.34, 2.37, 2.43, 2.45, 2.5, 2.53], "Zr": [2.58]}, "largest_move_of_a_host_atom_Å": 2.14, "the_cell's_moment_μB": 0, "highest_filled_orbital": {"eV": 4.16, "percent_on_the_guest": 1}, "lowest_empty_orbital": {"eV": 5.63, "percent_on_the_guest": 0}}}}, "DD-RSH-CAM": {"moments_and_shares": "Hirshfeld's and Voronoi's, in our DFT code", "by_charge": {"+1": {"nearest_atoms_Å": {"O": [2.22, 2.23, 2.3, 2.36, 2.42, 2.65, 2.66], "Hf": [2.51, 2.74]}, "largest_move_of_a_host_atom_Å": 0.37, "the_cell's_moment_μB": 0, "highest_filled_orbital": {"eV": -0.11, "percent_on_the_guest": 0}, "lowest_empty_orbital": {"eV": 6.53, "percent_on_the_guest": 8}}, "0": {"nearest_atoms_Å": {"O": [2.23, 2.26, 2.34, 2.36, 2.43, 2.68, 2.7], "Zr": [2.54, 2.66]}, "largest_move_of_a_host_atom_Å": 0.45, "the_cell's_moment_μB": 1, "moment_on_the_guest_μB": 0.06, "highest_filled_orbital": {"eV": 4.71, "percent_on_the_guest": 6}, "lowest_empty_orbital": {"eV": 6.63, "percent_on_the_guest": 4}}, "-1": {"is_settled": false, "nearest_atoms_Å": {"O": [2.27, 2.33, 2.33, 2.45, 2.5, 2.5, 2.54], "Zr": [2.54]}, "largest_move_of_a_host_atom_Å": 2.05, "the_cell's_moment_μB": 2, "moment_on_the_guest_μB": 0.02, "highest_filled_orbital": {"eV": 3.95, "percent_on_the_guest": 0}, "lowest_empty_orbital": {"eV": 6.35, "percent_on_the_guest": 1}}, "-2": {"is_settled": false, "nearest_atoms_Å": {"O": [2.28, 2.34, 2.35, 2.44, 2.45, 2.51, 2.55], "Zr": [2.55]}, "largest_move_of_a_host_atom_Å": 2.09, "the_cell's_moment_μB": 1, "moment_on_the_guest_μB": 0.01, "highest_filled_orbital": {"eV": 4.29, "percent_on_the_guest": 0}, "lowest_empty_orbital": {"eV": 6.4, "percent_on_the_guest": 2}}, "-3": {"is_settled": false, "nearest_atoms_Å": {"O": [2.28, 2.34, 2.36, 2.44, 2.45, 2.5, 2.55], "Zr": [2.58]}, "largest_move_of_a_host_atom_Å": 2.14, "the_cell's_moment_μB": 0, "highest_filled_orbital": {"eV": 4.55, "percent_on_the_guest": 1}, "lowest_empty_orbital": {"eV": 6.7, "percent_on_the_guest": 0}}}}}, "structure": {"host": {"relaxed_in": "r²SCAN", "relaxed_by": "our DFT code", "cell": {"a": 5.133, "b": 5.204, "c": 5.312, "alpha": 89.89, "beta": 80.57, "gamma": 89.85}, "sites": [["Hf", "2i", 0.2229, 0.4587, 0.2084], ["Zr", "2i", 0.2246, 0.0427, 0.7095], ["O", "2i", 0.0505, 0.7554, 0.9784], ["O", "2i", 0.052, 0.7403, 0.4782], ["O", "2i", 0.4289, 0.167, 0.3435], ["O", "2i", 0.4318, 0.3345, 0.8447]], "starting_structure": "an ordered model of a disordered alloy, made by putting other elements into a structure from the Materials Project or the Crystallography Open Database and relaxing it with the learned potential PET-OMat"}, "defect_in_r²SCAN": {"supercell_vectors_Å": [[-6.006, 5.199, -5.218], [-6.042, -5.209, -5.214], [-3.35, 0.023, 10.493]], "the_16_nearest_atoms_from_the_guest_by_charge_Å": {"+1": [["O", -0.7, 1.28, -1.68], ["O", -1.26, -1.77, -0.59], ["O", 1.92, -1.12, 0.57], ["O", 0.08, 1.98, 1.31], ["O", -0.53, -0.74, 2.22], ["Hf", 1.3, 0.39, 2.11], ["O", 1.28, -1.14, -2.05], ["O", 2.28, 1.39, 0.26], ["Hf", -2.4, -0.06, -1.3], ["Zr", 0.73, 2.65, -0.75], ["Zr", 0.66, -2.77, -0.78], ["O", -2.83, 1.37, 0.24], ["Hf", 2.98, -0.08, -1.14], ["Zr", -1.81, -2.26, 1.47], ["O", 1.8, 1.48, -2.35], ["Hf", 0.24, 0.4, -3.37]], "0": [["O", 0.56, 1.36, 1.71], ["O", 1.13, -1.88, 0.57], ["O", -1.97, -1.19, -0.53], ["O", -0.1, 1.99, -1.28], ["O", 0.48, -0.79, -2.21], ["Zr", -1.38, 0.36, -2.1], ["Zr", 2.3, -0.08, 1.3], ["O", -2.33, 1.4, -0.26], ["O", -1.35, -1.17, 2.07], ["Hf", -0.79, 2.63, 0.75], ["Hf", -0.76, -2.77, 0.77], ["O", 2.75, 1.41, -0.26], ["Hf", 1.71, -2.3, -1.45], ["Zr", -3.04, -0.09, 1.15], ["O", -1.92, 1.5, 2.36], ["Zr", -0.31, 0.42, 3.38]], "-2, not settled": [["O", -1.58, 1.31, -1.04], ["O", -0.95, -1.83, -1.1], ["O", 1.14, 0.62, -1.96], ["O", 1.67, 1.42, 1.08], ["O", -0.18, -1.71, 1.74], ["O", -1.05, 1.24, 1.94], ["O", 2.24, -1.17, 0.02], ["Zr", 1.6, -0.47, 1.95], ["Zr", -2.33, -0.52, -2.0], ["O", -2.96, -1.07, 0.06], ["Hf", -1.86, 2.53, 0.63], ["Hf", -0.09, 2.09, -2.44], ["Hf", -1.82, -2.66, 0.71], ["Zr", 2.81, -0.46, -1.92], ["Zr", -1.27, -0.41, 3.25], ["Hf", 0.71, 2.1, 2.85]], "-3, not settled": [["O", -1.6, 1.29, -1.04], ["O", -0.95, -1.82, -1.11], ["O", 1.13, 0.61, -1.99], ["O", 1.66, 1.44, 1.05], ["O", -0.2, -1.73, 1.73], ["O", 2.22, -1.16, 0.0], ["O", -1.06, 1.23, 1.93], ["Zr", 1.6, -0.47, 1.97], ["Zr", -2.33, -0.52, -2.01], ["O", -2.97, -1.07, 0.05], ["Hf", -1.86, 2.53, 0.62], ["Hf", -0.11, 2.1, -2.44], ["Hf", -1.81, -2.66, 0.7], ["Zr", 2.79, -0.46, -1.93], ["Zr", -1.27, -0.41, 3.24], ["Hf", 0.71, 2.1, 2.84]]}}}, "notes": {"on all the methods": ["Charges from +1 to −3 were calculated, in a supercell of 72 atoms whose images lie 9.5 Å apart. There, at one mean-value k-point, away from Γ, VASP relaxed 155 defect structures with PBEsol, and then, with r²SCAN, the best at each charge that the defect held. A relaxation stops, often at its first step in the second functional, once it is predicted to gain under 4 meV more in the first or 8 meV in the second (16 after its first step), and that gain is counted. One that runs out of steps may have up to 50 meV left. The size correction (after Kumagai and Oba) uses a static permittivity of 16 to 21 by axis. Of the structures in PBEsol, 100 began from random places, at charges of +1, 0, −1, −2 and −3, and two of these came to no usable end. An earlier best structure at each such charge was also relaxed further in PBEsol, towards a tolerance of 0.2 meV. Where PBEsol left other forms near the best there, the lowest few were relaxed in r²SCAN too. Last, four in PBEsol began from the best structure of a nearby charge. That stage, with its finds carried to nearby charges, lowered the first supercell's own state by 1.09 eV at −3. After all that, three more structures were supplied, since other runs of ours suggested a lower state or a further stable charge. At −1, −2 and −3 there were three that we had reached by relaxations, at this charge or others, from a starting structure with the guest in a host atom's place and that atom beside it. Each was relaxed in r²SCAN in the first supercell and, if it was sound there, in the larger one, which decides. That lowered r²SCAN's own state by 0.53 eV at −1, 1.24 eV at −2 and 1.66 eV at −3. Each form that we had reached so was also tried in PBEsol at any nearby charge where it seemed promising, and only the best were supplied.", "But for what was supplied, only its likeliest places and some random ones were calculated, so a lower one may have been missed.", "A guest that takes a host atom's site, and leaves that atom between the others, can count as this defect too, but the search often misses such forms. The values aren't compared with those of the two as separate defects, which may cost less.", "Only the nearest neighbours are listed, so longer bonds may be left out.", "Every value leaves out spin–orbit coupling, which in r²SCAN hardly changes the host's gap.", "The host was relaxed with its symmetry kept. On a coarser k-mesh that both codes took, VASP's gap with the supercell's PAW files differs from our DFT code's in HSE06 by −0.027 eV (−0.5%), and in DD-RSH-CAM by −0.047 eV (−0.7%). The conduction-band bottom is set by our DFT code's gap, so depths below it from VASP's cells would change by as much against VASP's own.", "DD-RSH-CAM's share of exact exchange comes from the electronic permittivity in r²SCAN, and wasn't made self-consistent. Fitted to the screening in the random-phase approximation on r²SCAN's bands, its inverse range is 1.49 Å⁻¹.", "The search can still miss a lower structure. In 91 settled defects of a random sample, twelve further random starting structures at each charge that they held lowered the least energy at some Fermi level by over 0.1 eV in 11, in r²SCAN's first supercell. The median of those falls was 0.4 eV (17% of the gap), and the largest 1.9 eV. Counting unstable charges too, 27 of 424 states fell by over 0.1 eV. This record's search had one more round than was tested there, and how often that still misses a structure wasn't measured.", "To scale any error here, 0.1 eV is 1.9% of this crystal's gap in HSE06. The tests and other runs of ours that the methods' notes cite mostly used earlier builds of the programs."], "on r²SCAN": ["Aligned by the mean electrostatic potential, HSE06's valence-band top lies 0.70 eV below r²SCAN's, and its conduction-band bottom 0.39 eV above r²SCAN's, whose gap is 4.29 eV with the supercell's settings. Unless it is said below, a deep level stays put while those edges move, so its depth changes by that edge's shift.", "With r²SCAN, VASP also relaxed the states that are stable or nearly so in a larger supercell, of 144 atoms whose images lie 12.4 Å apart, and corrected them likewise. That changed their energies by +0.01 eV at +1, −0.01 eV at 0, +0.05 eV at 0 with the electron trapped, +0.04 eV at −1, +0.07 eV at −2 and +0.01 eV at −3. The results include those changes, while the structures and the relaxation that follows a capture are the first cell's. Any other charge takes the change of the nearest one that was repeated without a trapped carrier. Counting from the valence-band top, the first cell alone gave (+1/0) at 4.70 eV; (0/−2) at 4.80 eV; (−2/−3) at 5.03 eV. Not all of that is settled.", "At a charge of +1, it has 7 O at 2.22 to 2.68 Å and 1 Hf at 2.51 Å. At a charge of 0, with one unpaired electron and 60% of the atoms' spin on two Zr, it has 7 O at 2.26 to 2.74 Å and 2 Zr at 2.53 to 2.65 Å. At a charge of −2, with one unpaired electron and 79% of the atoms' spin on two Zr, it has 7 O at 2.30 to 2.53 Å and 1 Zr at 2.56 Å, and one Zr atom has moved 2.1 Å away from it. At a charge of −3, it has 7 O at 2.30 to 2.52 Å and 1 Zr at 2.58 Å, and one Zr atom has moved 2.1 Å away from it.", "From its element at 0 K, whatever else that would form, it costs 0.03 eV less.", "At a charge of 0 the defect can capture a hole from the valence-band top, which frees 4.68 eV. The atoms then rearrange, by 23.3 amu^½ Å in mass-weighted distance, and give 0.61 eV to phonons, so the emission peaks at 4.07 eV. Of that relaxation, 0.31 eV is the correction for the cell's size, mostly for the ions' polarisation beyond it. The motion and its forces are only those within the cell. An atom moves by 1.5 Å or more, even to the nearest copy of the final structure. Any error in HSE06's gap passes into these energies. One pair of parabolas doesn't describe so long a move, so the phonons' energy, the Huang–Rhys factor and the barrier can't be trusted. The hole is taken from its band's edge, though by this method it first traps itself in this crystal, by 0.35 eV, which would lower the zero-phonon line by as much. In our tests of an earlier version of this method in GaN, emission peaks were 0.15 to 0.9 eV too low, or 4 to 26% of its gap.", "At a charge of −2 or −3 the defect has more electrons than its kind usually holds. The extra electrons may be trapped on the host's atoms beside it, and no run shows whether they would be lower if trapped far away.", "A charge more negative than 0 would be unusual for this defect, and isn't counted. Whether a charge more negative than 0 is stable isn't known, since that turns on an energy that this method can't give.", "These numbers aren't settled, and are only for information. With the Fermi level at the valence-band top, the formation energy came out at 10.92 eV at a charge of −1, 15.72 eV at −2 and 20.69 eV at −3. Counted from the valence-band top, the runs put the level (0/−2) at 4.84 eV and the level (−2/−3) at 4.97 eV.", "O₂ is taken as no richer than at 1000 K and 1 bar, and all else is at 0 K.", "HSE06 often makes so wide a gap too narrow, by a few tenths of an eV or, in the widest, by over 2 eV, so levels may lie further from one edge or both than is given, and one just inside the true gap may be missed. The edges' error also passes into the formation energies of charged states, and of those with a shallow or localised carrier.", "The chemical potentials rest on energies at 0 K in r²SCAN, by our DFT code, of the elements, the host and any competing phases, each relaxed within its symmetry and searched for lower magnetic states in small cells. Those phases were picked from lists of known and predicted crystals by earlier calculations and learned potentials' estimates, so one may have been missed. Unmeasured cells that seem to be only the host with a little of the guest weren't counted.", "Between the charges +1 and 0 this K's Bader charge changes by only 0.06 e, so the carriers that make that difference probably lie mostly on the host's atoms.", "Between the charges 0 and −2 this K's Bader charge changes by only 0.11 e, so the carriers that make that difference probably lie mostly on the host's atoms.", "Between the charges −2 and −3 this K's Bader charge changes by only 0.01 e, so the carriers that make that difference probably lie mostly on the host's atoms.", "At a charge of −2 and −3 it has in effect taken one Zr's site in the first supercell, so the atom without a site is the host's."], "on HSE06": ["Our DFT code then relaxed the perfect cell and nine of the defect's structures in HSE06, on the same lattice. The perfect cell's atoms moved by up to 0.02 Å, which gained 0.10 eV, and the defect's structures were given the same moves beforehand. The valence-band top and the gap of 5.45 eV are HSE06's by our DFT code for the crystal's own cell, whose atoms were relaxed likewise, but on a k-mesh and with its symmetry kept. That widened the gap by 0.07 eV.", "The study in r²SCAN has these doubts. A charge more negative than 0 would be unusual for this defect, and isn't counted. Whether a charge more negative than 0 is stable isn't known, since that turns on an energy that this method can't give. The hybrid started only from what was supplied, and from that study's structures, so a level beside a charge of −2 isn't settled here either.", "At each structure's end our DFT code searched for a lower electronic state, with the net spin free. The atoms were held in that search, so it can miss a state that is lower only once they have moved. For the states that count it found none more than 0.03 eV lower.", "Last, this hybrid relaxed the defect straight from each supplied structure. At −1, −2 and −3 that gave the state that counts, whose gain on relaxing is from there.", "With r²SCAN, VASP also relaxed the states that are stable or nearly so in a larger supercell, of 144 atoms whose images lie 12.4 Å apart, and corrected them likewise. That changed their energies by +0.01 eV at +1, −0.01 eV at 0, +0.04 eV at −1, +0.07 eV at −2 and +0.01 eV at −3. HSE06 wasn't run in that cell, and its energies at those charges are given the same changes. Any other charge takes the change of the nearest one that was repeated without a trapped carrier. Where its own electron is spread and not trapped, that state takes the change of the one without it.", "As the Fermi level rises through the gap, the defect's charge seems to go from +1 to 0, then −2, then −3. (+1/0) lies 4.83 eV above the valence-band top and 0.62 eV below the conduction-band bottom. (0/−2) isn't settled, and came out 4.91 eV above the valence-band top and 0.54 eV below the conduction-band bottom. It takes more than one electron at once, but there the charge −1 lies 0.00 eV higher, so near that a negative U isn't shown. (−2/−3) isn't settled, and came out 5.09 eV above the valence-band top and 0.36 eV below the conduction-band bottom.", "Counting from the valence-band top, the study from r²SCAN's energies, in HSE06's gap of 5.38 eV on r²SCAN's structure, has (+1/0) at 4.68 eV; (0/−2) at 4.84 eV; (−2/−3) at 4.97 eV. Not all of that study's levels are settled.", "At a charge of +1, it has 7 O at 2.23 to 2.67 Å and 1 Hf at 2.53 Å. At a charge of 0, with one unpaired electron and 54% of the atoms' spin on one Zr, it has 7 O at 2.25 to 2.72 Å and 2 Zr at 2.54 to 2.65 Å. At a charge of −2, with one unpaired electron and 70% of the atoms' spin on two Zr, it has 7 O at 2.29 to 2.54 Å and 1 Zr at 2.56 Å, and one Zr atom has moved 2.1 Å away from it. At a charge of −3, it has 7 O at 2.30 to 2.53 Å and 1 Zr at 2.58 Å, and one Zr atom has moved 2.1 Å away from it.", "The defect's own relaxation in HSE06 gained 0.01 eV at +1, 0.04 eV at 0, 0.02 eV at −1, 0.02 eV at −2 and 0.02 eV at −3.", "At a charge of 0 the defect can capture a hole from the valence-band top, which frees 4.83 eV. The atoms then rearrange, by 23.3 amu^½ Å in mass-weighted distance, and give 0.76 eV to phonons, so the emission peaks at 4.07 eV. Of that relaxation, 0.31 eV is the correction for the cell's size, mostly for the ions' polarisation beyond it. The motion and its forces are only those within the cell. An atom moves by 1.5 Å or more, even to the nearest copy of the final structure. Any error in HSE06's gap passes into these energies. One pair of parabolas doesn't describe so long a move, so the phonons' energy, the Huang–Rhys factor and the barrier can't be trusted. This hybrid's light, as it's calculated here, wasn't checked against measurement.", "At a charge of −2 or −3 the defect has more electrons than its kind usually holds. The extra electrons may be trapped on the host's atoms beside it, and no run shows whether they would be lower if trapped far away.", "HSE06 often makes so wide a gap too narrow, by a few tenths of an eV or, in the widest, by over 2 eV, so levels may lie further from one edge or both than is given, and one just inside the true gap may be missed.", "At a charge of −2 and −3 it has in effect taken one Zr's site in the first supercell, so the atom without a site is the host's."], "on DD-RSH-CAM": ["Our DFT code then relaxed the perfect cell and nine of the defect's structures in DD-RSH-CAM, on the same lattice. The perfect cell's atoms moved by up to 0.06 Å, which gained 0.20 eV, and the defect's structures were given the same moves beforehand. The valence-band top and the gap of 6.53 eV are DD-RSH-CAM's by our DFT code for the crystal's own cell, whose atoms were relaxed likewise, but on a k-mesh and with its symmetry kept. That widened the gap by 0.14 eV. DD-RSH-CAM's share of exact exchange falls from 100% at short range to 21% at long range, which is the inverse of the crystal's electronic permittivity, and is half way between at 0.3 Å. Where a band edge is made of d levels whose shell isn't full, DD-RSH-CAM's gap can be far too wide: by 1 to 3 eV in the monoxides from MnO to NiO (Liu et al., 2020, J. Phys.: Condens. Matter 32, 015502). In our tests it is 0.7 eV too wide in TiO₂, whose shell is empty, and in LiCoO₂, whose cobalt has no moment, it is 6.5 eV where HSE06 gives 4.2.", "The study in r²SCAN has these doubts. A charge more negative than 0 would be unusual for this defect, and isn't counted. Whether a charge more negative than 0 is stable isn't known, since that turns on an energy that this method can't give. The hybrid started only from what was supplied, and from that study's structures, so a level beside a charge of −2 isn't settled here either.", "At each structure's end our DFT code searched for a lower electronic state, with the net spin free. The atoms were held in that search, so it can miss a state that is lower only once they have moved. For the states that count it found none more than 0.03 eV lower.", "Last, this hybrid relaxed the defect straight from each supplied structure. At −1, −2 and −3 that gave the state that counts, whose gain on relaxing is from there.", "With r²SCAN, VASP also relaxed the states that are stable or nearly so in a larger supercell, of 144 atoms whose images lie 12.4 Å apart, and corrected them likewise. That changed their energies by +0.01 eV at +1, −0.01 eV at 0, +0.04 eV at −1, +0.07 eV at −2 and +0.01 eV at −3. DD-RSH-CAM wasn't run in that cell, and its energies at those charges are given the same changes. Any other charge takes the change of the nearest one that was repeated without a trapped carrier. Where its own electron is spread and not trapped, that state takes the change of the one without it.", "As the Fermi level rises through the gap, the defect's charge seems to go from +1 to 0, then −1, then −2, then −3. (+1/0) lies 5.54 eV above the valence-band top and 0.99 eV below the conduction-band bottom. (0/−1) isn't settled, and came out 5.59 eV above the valence-band top and 0.94 eV below the conduction-band bottom. (−1/−2) isn't settled, and came out 5.64 eV above the valence-band top and 0.89 eV below the conduction-band bottom. (−2/−3) isn't settled, and came out 5.85 eV above the valence-band top and 0.68 eV below the conduction-band bottom.", "Counting from the valence-band top, the study from r²SCAN's energies, in HSE06's gap of 5.4 eV, has (+1/0) at 4.68 eV; (0/−2) at 4.84 eV; (−2/−3) at 4.97 eV. That puts (+1/0) 0.69 eV, (0/−2) 0.54 eV and (−2/−3) 0.41 eV below HSE06's conduction-band bottom. Not all of that study's levels are settled.", "At a charge of +1, it has 7 O at 2.22 to 2.66 Å and 1 Hf at 2.51 Å. At a charge of 0, with one unpaired electron and 58% of the atoms' spin on one Zr, it has 7 O at 2.23 to 2.70 Å and 2 Zr at 2.54 to 2.66 Å. At a charge of −1, with two unpaired electrons and 54% of the atoms' spin on two Zr, it has 7 O at 2.27 to 2.54 Å and 1 Zr at 2.54 Å, and one Zr atom has moved 2.0 Å away from it. At a charge of −2, with one unpaired electron and 70% of the atoms' spin on two Zr, it has 7 O at 2.28 to 2.55 Å and 1 Zr at 2.55 Å, and one Zr atom has moved 2.1 Å away from it. At a charge of −3, it has 7 O at 2.28 to 2.55 Å and 1 Zr at 2.58 Å, and one Zr atom has moved 2.1 Å away from it.", "The defect's own relaxation in DD-RSH-CAM gained 0.04 eV at +1, 0.11 eV at 0, 0.08 eV at −1, 0.09 eV at −2 and 0.09 eV at −3.", "At a charge of 0 the defect can capture a hole from the valence-band top, which frees 5.54 eV. The atoms then rearrange, by 23.2 amu^½ Å in mass-weighted distance, and give 0.82 eV to phonons, so the emission peaks at 4.72 eV. Of that relaxation, 0.31 eV is the correction for the cell's size, mostly for the ions' polarisation beyond it. The motion and its forces are only those within the cell. An atom moves by 1.5 Å or more, even to the nearest copy of the final structure. Any error in DD-RSH-CAM's gap passes into these energies. One pair of parabolas doesn't describe so long a move, so the phonons' energy, the Huang–Rhys factor and the barrier can't be trusted. This hybrid's light, as it's calculated here, wasn't checked against measurement.", "At a charge of −1 or −2 or −3 the defect has more electrons than its kind usually holds. The extra electrons may be trapped on the host's atoms beside it, and no run shows whether they would be lower if trapped far away.", "At a charge of −1, −2 and −3 it has in effect taken one Zr's site in the first supercell, so the atom without a site is the host's."]}, "run_times": ["HSE06 single point, with a search for lower states, in our DFT code, 2 runs (72 to 73 atoms): 267 to 518 s each on 8 vCPUs (AMD EPYC, Intel Xeon).", "HSE06 relaxation, with a search for lower states, in our DFT code, 8 runs (72 to 73 atoms): 307 to 2,201 s each on 8 vCPUs (AMD EPYC, Intel Xeon).", "HSE06 band edges of the host in our DFT code (12 atoms): 26 s on 16 vCPUs (AMD EPYC).", "HSE06 relaxation of the host's own cell in our DFT code (12 atoms): 180 s on 8 vCPUs (Intel Xeon).", "HSE06 band edges of the host in our DFT code (12 atoms): 40 s on 8 vCPUs (AMD EPYC).", "DD-RSH-CAM single point, with a search for lower states, in our DFT code, 2 runs (72 to 73 atoms): 444 to 738 s each on 8 vCPUs (AMD EPYC).", "DD-RSH-CAM relaxation, with a search for lower states, in our DFT code, 8 runs (72 to 73 atoms): 609 to 5,652 s each on 8 vCPUs (AMD EPYC, Intel Xeon).", "DD-RSH-CAM band edges of the host in our DFT code (12 atoms): 32 s on 16 vCPUs (AMD EPYC).", "DD-RSH-CAM relaxation of the host's own cell in our DFT code (12 atoms): 278 s on 8 vCPUs (Intel Xeon).", "DD-RSH-CAM band edges of the host in our DFT code (12 atoms): 132 s on 8 vCPUs (AMD EPYC).", "HSE06 relaxation, with a search for lower states, in our DFT code, 3 runs (73 atoms): 33 to 50 s each on one H100.", "DD-RSH-CAM relaxation, with a search for lower states, in our DFT code, 3 runs (73 atoms): 40 to 53 s each on one H100.", "HSE06 single point of a reference in our DFT code (1 atoms): 16 s on 8 vCPUs (AMD EPYC).", "r²SCAN single point, with a search for lower states, in our DFT code, 5 runs (72 to 73 atoms): 38 to 239 s each on 8 vCPUs (AMD EPYC, Intel Xeon).", "r²SCAN single point of a reference in our DFT code (1 atoms): 4 s on 8 vCPUs (AMD EPYC).", "G₀W₀ of the host in our DFT code (12 atoms): 14 s on 16 vCPUs (AMD EPYC).", "G₀W₀ of a doped supercell in our DFT code, 2 runs (73 atoms): 75 to 140 s each on 16 vCPUs (AMD EPYC, AMD EPYC 9755)."]}